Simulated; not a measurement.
{"step": "AlH3Br* + TiBr3* → TiHBr3* + AlH2Br*", "face": "Al₃Ti(110)", "about": "Part of a network of reactions for the thermal atomic layer deposition of Al3Ti on itself. The slab was cut from the crystal at rev-vdW-DF2's lattice (a = 3.833, c = 8.610 Å), and is 8.1 Å thick, with its lowest 57% of atoms held and Al outermost. In rev-vdW-DF2 it had the lowest surface energy of 23 endings of 9 low-index faces that aren't polar, each in its smallest cell, at chemical potentials midway between those of the film's equilibria with its two neighbouring solids. In rev-vdW-DF2's tests of this slab with Cl, CO and an adatom, a finer k-mesh than the energies' moved an energy of adsorption by up to 0.03 eV (1.9%), a wider cell (where the site was the same) by 0.007 eV (0.5%), and more held layers by 0.07 eV (4.5%), where the percentages are of those energies' mean size.", "method": "Plane-wave PAW DFT in our DFT code. rev-vdW-DF2 made the structures and vibrations, from starts that learned potentials proposed, and r²SCAN+rVV10, optB88-vdW and RPBE are single points on those structures. optB88-vdW is close kin to rev-vdW-DF2, so their agreement shows little, and RPBE has no dispersion, so it binds large fragments too weakly. A star marks what is adsorbed. Each fragment is alone in its cell on a clean face, where a film that grows is crowded and rough. Energies are electronic, with no zero-point energy unless they say so. The slab is Al66Ti18, with its lowest 48 atoms held, in a cell of 1.40 nm² by 25 Å, with a dipole correction. Its k-mesh is 2×2 shifted for structures and 3×3 shifted for energies, which are extrapolated from a Gaussian smearing of 0.2 eV. Each energy had a search for lower electronic states. rev-vdW-DF2's also tested for a magnet, and the other methods have spin only where it found one. Wavenumbers are with the slab held still, so by the reduced mass the stretch of a bond to one of its atoms is too low, by up to about half where that atom is much the lighter. Reactants and products are each at their lowest found, and apart, from runs that aren't among those timed here. Atoms count as bonded within 1.22 times the sum of their covalent radii plus 0.1 Å, and hollows of different stacking aren't told apart.", "search": "The learned potential PET-MAD began 18 scans and 40 guesses with the bonds half made, and refined the lowest, which it also tried at 24 other places. Another learned potential climbed from 32 copies of the lowest tops. DFT tried 2 of the lowest paths, and a lower one may exist. Moves between sites and conformers are taken to be faster than the step. One calculator jumped between all these structures, which is the likely cause of any warning on its trajectory's energy.", "known_errors": ["Against 15 barriers of small molecules on Ru, Rh, Ir and NiAl, derived from measurements (three are those of functionals that match molecular beams, one of them RPBE), the mean absolute error was 0.41 eV (46% of the mean size) in rev-vdW-DF2, 0.50 (55%) in r²SCAN+rVV10, 0.35 (39%) in optB88-vdW and 0.16 (18%) in RPBE. On average rev-vdW-DF2 put the 7 from the gas 0.56 eV (77%) too low, the 5 splittings on the surface 0.29 eV (31%) too low and the 3 recombinations 0.28 eV (22%) too high. In rev-vdW-DF2, 29 differences between them of over 0.2 eV (0.87 on average) were 58% off, and 86% had the right sign. So rev-vdW-DF2 missed our pass mark (0.2 eV and 25%, with differences under 50% off and 85% right in sign). RPBE met it. Trends between faces are barely tested. No measured case had a halogen, a precursor or a large ligand, or was on Mo or a silicide.", "In all 26 whole reactions that were checked against tabulated enthalpies (of metal halides, carbonyls and RuO₄), all four methods put the way from the gaseous precursor to the film too far uphill, by a mean 1.6 to 1.9 eV a molecule (47% to 57% of the mean size). Their spread doesn't show this error, and how it's shared among the steps is unknown.", "A random 162 steps were searched again on PET-MAD alone, about three times as hard and from another seed. In rev-vdW-DF2 its top was over 0.1 eV lower (about 14% of a typical barrier) in 24, and that much higher in 11. Only 10 of the lower ones were converged saddles that lead to the products, and those were at most 0.5 eV lower.", "As a test of the program alone, VASP made r²SCAN+rVV10 single points on the same structures for 1099 steps of smaller fragments without spin. Its barriers differed from our DFT code's by a mean 0.004 eV (0.6% of their mean size), and by at most 0.03."], "outcome": "In DFT a rough band between a minimum of the reactants and one of the products showed no saddle above both, so the top is the highest minimum on it.", "top_above_the_reactants_eV": {"rev-vdW-DF2": 0.21, "r²SCAN+rVV10": 0.37, "optB88-vdW": 0.2, "RPBE": 0.28, "range": "0.17 eV, 64% of their mean size (0.17 eV without RPBE)"}, "reaction_energy_eV": {"rev-vdW-DF2": -0.45, "r²SCAN+rVV10": -0.35, "optB88-vdW": -0.48, "RPBE": -0.47, "range": "0.13 eV, 30% of their mean size (0.13 eV without RPBE)", "signs": "agree"}, "rates": {"about": "By transition-state theory, at kT/h over the highest in free energy of the top and the two sides, with no tunnelling, diffusion or count of equivalent paths. Where two fragments meet, a constant is per site, and is to be multiplied by both coverages. The adsorbate's atoms vibrate harmonically on a rigid slab, with imaginary modes and those under 50 cm⁻¹ raised to that, which understates the entropy of what is loosely bound.", "°C": [200, 300, 400], "forward": {"rev-vdW-DF2_zero_point_change_to_the_top_eV": -0.01, "rev-vdW-DF2_prefactor_over_the_top_at_300_°C_per_s": "9.7e+12", "log10_rate_constant_per_s": {"rev-vdW-DF2": [10.8, 11.3, 11.6], "r²SCAN+rVV10": [9.1, 9.8, 10.3], "optB88-vdW": [10.9, 11.4, 11.7], "RPBE": [10.0, 10.6, 11.0], "range": [1.8, 1.6, 1.4], "range_without_RPBE": [1.8, 1.6, 1.4]}}, "backward": {"rev-vdW-DF2_zero_point_change_to_the_top_eV": -0.05, "rev-vdW-DF2_prefactor_over_the_top_at_300_°C_per_s": "2.8e+13", "log10_rate_constant_per_s": {"rev-vdW-DF2": [6.9, 8.1, 9.0], "r²SCAN+rVV10": [6.2, 7.5, 8.5], "optB88-vdW": [6.7, 8.0, 8.9], "RPBE": [5.8, 7.3, 8.3], "range": [1.1, 0.8, 0.7], "range_without_RPBE": [0.7, 0.6, 0.5]}}}, "in_rev-vdW-DF2": {"apart": {"AlH3Br*": "Al to 2 Al and 1 Ti; H to 1 Al (×2); H to 1 Al and 1 Ti", "TiBr3*": "Ti to 4 Al and 1 Ti; Br to 1 Al (×3)", "AlH2Br*": "Al to 4 Al and 1 Ti; H to 1 Al (×2)", "TiHBr3*": "Ti to 4 Al and 1 Ti; Br to 1 Al (×3); H to 1 Al"}, "along_the_path": {"before": {"eV_against_the_top_on_the_structures_mesh": 0.0, "parting_Al1–H4_Å": 1.95, "forming_H4–Ti6_Å": 3.2, "bonded": "Al to 4 Al and 1 Ti; Br to 1 Al (×4); H to 1 Al (×3); Ti to 4 Al and 1 Ti"}, "top": {"eV_against_the_top_on_the_structures_mesh": 0.0, "parting_Al1–H4_Å": 1.95, "forming_H4–Ti6_Å": 3.2, "bonded": "Al to 4 Al and 1 Ti; Br to 1 Al (×4); H to 1 Al (×3); Ti to 4 Al and 1 Ti"}, "after": {"eV_against_the_top_on_the_structures_mesh": -0.65, "parting_Al1–H4_Å": 3.33, "forming_H4–Ti6_Å": 1.86, "bonded": "Al to 4 Al and 1 Ti; H to 1 Al (×3); Ti to 4 Al and 1 Ti; Br to 1 Al (×3)"}}, "at_the_top": {"bonds_to_the_slab_Å": {"Al1–Al(s)": [2.67, 2.74, 2.75, 2.93], "Al1–Ti(s)": [2.71], "Br2–Al(s)": [2.67], "H3–Al(s)": [1.83], "H4–Al(s)": [1.71], "H5–Al(s)": [1.76], "Ti6–Ti(s)": [2.7], "Ti6–Al(s)": [2.92, 2.96, 2.98, 3.05], "Br7–Al(s)": [2.55], "Br8–Al(s)": [2.56], "Br9–Al(s)": [2.8]}, "own_bonds_Å": {"Al1–Br2": 2.47, "Al1–H3": 1.76, "Al1–H4": 1.95, "Al1–H5": 1.84, "Ti6–Br7": 2.56, "Ti6–Br8": 2.54, "Ti6–Br9": 2.46}, "bader_charge_e": -2.63, "bader_charges_e": {"Al1": 1.41, "Br2": -0.78, "H3": -0.81, "H4": -0.79, "H5": -0.82, "Ti6": 1.14, "Br7": -0.68, "Br8": -0.68, "Br9": -0.62}, "work_function_eV": {"clean": 4.3, "with_it": 4.67}, "d_band_centre_of_the_bonded_atoms_when_clean_eV": 1.23, "largest_move_of_a_slab_atom_Å": 0.19, "wavenumbers_cm-1": "29 39 44 47 57 65 80 84 109 111 114 126 202 219 222 226 285 312 517 565 633 772 891 1012 1237 1242 1389", "structure_Å": "Al1 0.00 0.00 1.31; Br2 1.55 1.40 2.63; H3 -1.16 -1.25 1.76; H4 1.20 -1.50 1.67; H5 -1.23 1.31 1.69; Ti6 2.89 -4.21 1.50; Br7 4.49 -5.91 2.56; Br8 4.13 -2.28 2.60; Br9 0.89 -5.20 2.54; Ti(s) 0.11 0.11 -1.40; Al(s) -1.32 -1.98 0.09; Al(s) 1.51 2.20 0.08; Al(s) 1.44 -1.97 0.04; Al(s) -1.28 2.14 0.13; Ti(s) 2.82 -4.19 -1.20; Al(s) 1.42 -6.35 0.04; Al(s) 4.20 -1.99 0.06; Al(s) 4.19 -6.41 0.07"}}, "doubts": ["Some of these results are doubtful; see the notes after them."], "notes_on_the_results": {"doubts": ["TiBr3* has a moment in r²SCAN+rVV10 that differs from rev-vdW-DF2's by over 2 μB, so that energy may include the slab's own magnetism.", "TiBr3* had the program's warning on its electronic state: unconfirmed state."]}, "run_times": ["a search for a fragment's poses with the learned potential PET-MAD (89 atoms): 292 s on 16 vCPUs (Intel Xeon).", "a search for a step's saddles with the learned potential PET-MAD (93 atoms): 1,285 s on 16 vCPUs (AMD EPYC).", "rev-vdW-DF2 search for a saddle and its ends in our DFT code, with the learned potential PET-MAD choosing the steps (93 atoms): 832 s on 16 vCPUs (AMD EPYC).", "rev-vdW-DF2 relaxation of a slab in our DFT code (84 atoms): 22 s on 16 vCPUs (AMD EPYC).", "rev-vdW-DF2 single point on a slab in our DFT code, with a search for lower electronic states, 3 runs (84 to 93 atoms): 16 to 1,060 s each on 16 vCPUs (AMD EPYC, Intel Xeon).", "r²SCAN+rVV10 single point on a slab in our DFT code, with a search for lower electronic states, 2 runs (84 to 93 atoms): 87 to 170 s each on 16 vCPUs (AMD EPYC, Intel Xeon).", "optB88-vdW single point on a slab in our DFT code, with a search for lower electronic states, 2 runs (84 to 93 atoms): 23 to 36 s each on 16 vCPUs (AMD EPYC).", "RPBE single point on a slab in our DFT code, with a search for lower electronic states, 2 runs (84 to 93 atoms): 21 to 26 s each on 16 vCPUs (AMD EPYC).", "searches for saddles and their ends with a learned potential, and not DFT (93 atoms): 19 s on one shared H100.", "rev-vdW-DF2 force constants of an adsorbate by finite differences in our DFT code, 2 runs (93 atoms): 281 to 686 s each on 16 vCPUs (AMD EPYC, Intel Xeon)."]}